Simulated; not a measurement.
{"formula": "NaCuZrTe3", "space_group": "Pnma", "property": "Bader charges", "method": {"name": "r²SCAN+rVV10, with Bader's analysis of the density", "program": "our DFT code", "known_error": "In our tests on over 100 crystals, our DFT code's and VASP's mean charges of an element differed by 0.01 e in the median, and by about 0.3 e at most, in perchlorates, where our DFT code's match a calculation with all the electrons."}, "notes": ["Sites are numbered by element in the order of the structure's list, and are given only where an element's atoms differ by 0.05 e or more.", "A Bader charge is not an oxidation state: in a salt it's usually smaller, and in an alloy it also counts how the atoms share the space.", "Our own script averages the atoms' charges, and gives any maximum of the density on a bond between two like atoms of a non-metal or metalloid to those atoms.", "The values leave out spin–orbit coupling.", "The remaining notes are on the crystal's structure and ground state.", "r²SCAN+rVV10 puts Cu's and Ag's filled d levels too high, so such a compound's gap is typically 0.6 to 1.1 eV too narrow, and can close.", "With spin–orbit coupling a gap in r²SCAN+rVV10 is usually too narrow, so it needn't be nearer the real one than the gap without."], "structure": {"cell": {"a": 14.403, "b": 4.078, "c": 11.009}, "sites": [["Na", "4c", 0.2256, 0.25, 0.0506], ["Cu", "4c", 0.4928, 0.25, 0.5915], ["Zr", "4c", 0.0093, 0.25, 0.318], ["Te", "4c", 0.1053, 0.25, 0.5623], ["Te", "4c", 0.3584, 0.25, 0.7509], ["Te", "4c", 0.3922, 0.25, 0.386]], "relaxed_in": "r²SCAN+rVV10", "starting_structure": "a calculated one from the Materials Project"}, "values": {"mean_charges_e": {"Na": 0.86, "Cu": 0.14, "Zr": 1.79, "Te": -0.93}, "charges_of_unlike_sites_e": {"Te1": -1.08, "Te2": -0.94, "Te3": -0.77}, "mean_basin_volumes_Å3": {"Na": 10.1, "Cu": 15.2, "Zr": 14.9, "Te": 40.5}}, "ground_state": {"method": "r²SCAN+rVV10", "program": "our DFT code", "energy_above_hull_meV_per_atom": 0, "magnetic_order": "none"}, "notes_on_the_results": {"notes": ["The remaining notes are on the crystal's structure and ground state.", "Spin–orbit coupling takes the ground state's density of states at the Fermi level from 0.00 to 0.03 per eV per atom."]}, "run_times": {"this_property": ["Our DFT code, r²SCAN+rVV10 single point with Bader charges (24 atoms, 56 k-points): 35 s on 16 vCPUs (AMD EPYC)."]}}